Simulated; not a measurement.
{"formula": "In2RuI8", "space_group": "C2/m", "property": "vacancy", "of": {"defect": "In vacancy", "charge": 0}, "method": {"name": "r²SCAN+rVV10 supercell, relaxed in a fixed cell", "program": "dft", "known_error": "In 25 pure metals the vacancy's energy was 0.3 eV from the measured one on average and up to 1.1 eV off, and five vacancies other than O's in compounds with a gap were 0.2 to 1.1 eV too low; no alloy or metallic compound was checked, and of magnetic compounds only two oxides, whose O vacancies were 0.3 and 0.9 eV too high."}, "notes": ["Only the neutral defect was calculated, though in a crystal with a gap a charged one may cost less.", "The values leave out spin–orbit coupling.", "The remaining notes are on the crystal's structure and ground state.", "The gap of a halide in r²SCAN+rVV10 is typically 25 to 35% too narrow, by our tests."], "caution": "The crystal's structure or ground state is in some doubt; see the notes after the results.", "values": {"formation_energy_with_its_atom_put_in_its_element_eV": null, "element_as": null, "change_of_net_moment_muB": null}, "structure": {"cell": {"a": 14.9, "b": 8.087, "c": 7.114, "beta": 90.18}, "sites": [["In", "4i", 0.1561, 0, 0.5561], ["Ru", "2a", 0, 0, 0], ["I", "4i", 0.1631, 0, 0.1681], ["I", "4i", 0.3311, 0, 0.6616], ["I", "8j", 0.0616, 0.2367, 0.7652]], "relaxed_in": "r²SCAN+rVV10", "starting_structure": "a calculated one from the Alexandria database"}, "ground_state": {"method": "r²SCAN+rVV10", "program": "dft", "energy_above_hull_meV_per_atom": 48, "magnetic_order": "none"}, "notes_on_the_results": {"notes": ["Its energy isn't settled. Of the 51 atoms over 5.2 Å away, it moves 36 by more than the 0.5 Å that is allowed. The largest such move is In's 1.21 Å, so the supercell may be too small for it, or the crystal unstable. The crystal itself has a lower form, into which the defect lets it relax. With the atom put back, the supercell of 66 atoms relaxes to 47 meV per atom under the crystal, or 3.10 eV in all. There In has moved furthest, by 1.20 Å, and to within 0.1 Å the space group is P-1. In a supercell of 66 atoms that repeats every 14.2 Å, the calculation gave 2.28 eV for the vacancy, against fcc In (space group Fm-3m). That is after 1.02 eV was taken off, by an estimate, for electrons or holes that crowd the bands. The vacancy is set against the supercell relaxed without it, which lies 3.10 eV under the undistorted crystal. A lone vacancy's energy in this crystal may be very different, so nothing here counts as a value. A learned potential (PET-OMat) gave DFT its first guess. Seven further starting structures for DFT had a new bond between two of the vacancy's anions, or one anion moved into the empty site. Those gave no clearly lower form.", "The remaining notes are on the crystal's structure and ground state.", "The crystal's relaxation moved far from the starting structure."]}, "run_times": {"this_property": ["The learned potential PET-OMat, relaxations of a supercell with a vacancy (65 atoms, 1 defect position): 68 s on 16 vCPUs (Intel Xeon).", "r²SCAN+rVV10 relaxation in a fixed cell, 19 runs (3 k-points): from 48 s (66 atoms, 9 steps) to 6.0 min (65 atoms, spin-polarised, 5 steps) on 16 vCPUs, summing to 52 min.", "r²SCAN+rVV10 single point, 14 runs: from 35 s (65 atoms, 3 k-points) to 4.3 min (65 atoms, 3 k-points, spin-polarised) on 16 vCPUs, summing to 23 min.", "r²SCAN+rVV10 single point, 2 runs (11 atoms): 15 s (18 k-points) and 23 s (48 k-points) on 4 vCPUs (Intel Xeon).", "Together these used 20 vCPU-hours.", "Its runs, timed or not, include those on the perfect crystal, but not any shared ones behind its element's energy."]}}